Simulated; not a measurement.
{"formula": "YNi6Ga4", "space_group": "P-6m2", "property": "orbital make-up of the electronic states", "method": {"name": "r²SCAN, with Löwdin's projections of the states", "program": "our DFT code", "known_error": "In our tests on 61 crystals, our DFT code and VASP agreed within 0.05 eV on a centre and 1 point on a share nine times in ten, but another choice of orbitals often changes a share by 10 to 60% of itself, and typically moves a centre by 0.1 eV, or by 0.3 for an early metal's d and 0.7 for a metal's p."}, "notes": ["Our DFT code projects the states on free atoms' orbitals, made orthogonal by Löwdin's method, and our own script averages over energy, so counts and shares are approximate.", "A shell's centre is the mean energy of the middle 80% of its filled states, over all its element's atoms, and its marks are the means around their 10% and 90% points. Its count includes its share of the bonds, so a formally empty shell has one too.", "Energies are from the Fermi level, and states are counted down to −12 eV, or −17 for Y 4d, Ga 4s and Ga 4p. A shell may have gaps between its marks, so its centre is a mean and needn't be a level. Weight in a distant band can pull a mark far out, and the centre too.", "Densities of states are of both spins, and are converged to about 5%, except beside narrow peaks and in dips. Those at the Fermi level are averaged over about 0.1 eV, so beside a steep edge they take in its tail.", "The rest of the states lies in shells that aren't named, such as most elements' outer s, or in no orbital, as between the atoms. Most metals' empty p shells aren't projected on, so their neighbours' counts and shares take in part of that weight.", "The d shell of Y is wide enough to take in part of the neighbours' states, so its weight in the filled states and at the Fermi level can be too high."], "structure": {"cell": {"a": 6.753, "c": 3.764}, "sites": [["Y", "1a", 0, 0, 0], ["Ni", "3j", 0.5347, 0.4653, 0], ["Ni", "3k", 0.207, 0.793, 0.5], ["Ga", "1c", "1/3", "2/3", 0], ["Ga", "3k", 0.8012, 0.1988, 0.5]], "relaxed_in": "r²SCAN", "starting_structure": "a calculated one from the Alexandria database"}, "values": {"filled_shells": {"Y 4d": {"electrons_per_atom": 2.1, "centre_eV": -2.75, "lower_mark_eV": -6.8, "upper_mark_eV": -0.5}, "Ni 3d": {"electrons_per_atom": 8.9, "centre_eV": -1.9, "lower_mark_eV": -3.4, "upper_mark_eV": -0.9}, "Ga 4s": {"electrons_per_atom": 1.2, "centre_eV": -7.13, "lower_mark_eV": -9.7, "upper_mark_eV": -2.9}, "Ga 4p": {"electrons_per_atom": 2.5, "centre_eV": -3.59, "lower_mark_eV": -7.3, "upper_mark_eV": -1.0}}, "states_at_the_fermi_level_per_eV_per_atom": 0.62, "mean_states_per_eV_per_atom_in_ranges_from_the_fermi_level": {"−1.5 to 0 eV": 1.38, "−0.3 to 0 eV": 0.55, "0 to 0.3 eV": 0.53, "0 to 1.5 eV": 0.42}, "shares_at_the_fermi_level_percent": {"Ni 3d": 59, "Ga 4p": 22, "Y 4d": 10, "Ga 4s": 3, "the rest": 6}, "states_at_the_fermi_level_per_eV_per_atom_of_its_element": {"Y 4d": 0.69, "Ni 3d": 0.67, "Ga 4s": 0.053, "Ga 4p": 0.38}}, "ground_state": {"method": "r²SCAN", "program": "our DFT code", "energy_above_hull_meV_per_atom": 42, "magnetic_order": "none"}, "notes_on_the_results": {"notes": ["Within 1.5 eV of the Fermi level the density of states, per eV and atom and averaged over about 0.1 eV, is highest (3.20) at −1.40 eV. It stays above half of that from −2.48 to −0.98 eV, which reaches beyond those 1.5 eV. Within 1.5 eV of the Fermi level it is lowest (0.23) at the upper end of that range."]}, "run_times": {"this_property": ["Our DFT code, r²SCAN single point with density of states (11 atoms, 360 k-points, 2,178-point k-mesh for the density of states): 33 s on 16 vCPUs (AMD EPYC)."]}}